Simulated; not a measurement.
{"formula": "Mg4IrAg", "space_group": "C2/m", "property": "relaxed structure and formation energy", "method": {"name": "r²SCAN", "program": "dft", "known_error": "On alloys and other crystals with few anions or none in our tests, it missed measured formation enthalpies by 0.05 eV per atom and volumes by 1.5% on average. Its competing phases and elements may have used any of our builds. Put on one zero, their energies agreed within 0.13 meV per atom in nine of ten, but about one magnetic run in fifty ended in another state."}, "notes": ["A learned potential took the relaxation's first steps, and DFT finished it. No distortion of lower symmetry was looked for, except any that an order of spins or orbitals brings, so the crystal may be unstable against one.", "The values with spin–orbit coupling rest on a further run, with no atom moved. All the others leave it out.", "The hull is built from a list of measured and predicted phases of these elements, in the same method. Most of those were relaxed by a learned potential and then loosely by DFT, which in a few left the potential's cell as it was.", "In our tests the cohesive energies of 22 transition metals missed by 0.4 eV per atom on average, and a compound carries its elements' errors in proportion.", "The states at the Fermi level are averaged over about 0.1 eV.", "A label such as Mg1 counts that element's sites, in the structure's order.", "The formation energy is relative to hcp Mg, fcc Ir and fcc Ag.", "Our list of phases has no other structure of this formula, so none was compared."], "values": {"formation_energy_eV_per_atom": -0.252, "energy_above_hull_meV_per_atom": 52, "cohesive_energy_eV_per_atom": 3.06, "band_gap_eV": 0.0, "states_at_fermi_level_per_eV_per_atom": 0.29, "unenhanced_sommerfeld_coefficient_mJ_per_K2_per_mol_of_atoms": 0.68, "density_g_per_cm3": 6.11, "volume_Å3_per_atom": 17.99, "magnetic_order": "none", "formation_energy_with_spin_orbit_eV_per_atom": -0.242, "band_gap_with_spin_orbit_eV": 0.0, "states_at_fermi_level_with_spin_orbit_per_eV_per_atom": 0.3, "dimensions_of_bonding": 3, "is_polar": false, "nearest_neighbours_Å": {"Mg–Ir": 2.68, "Mg–Ag": 2.82}, "neighbours": {"Mg1": "2 Ir at 2.70 Å, 3 Ag (2 at 2.85 and 1 at 3.49 Å) and 8 Mg at 2.97 to 3.20 Å", "Mg2": "2 Ir at 2.68 Å, 2 Ag at 2.82 Å and 8 Mg at 2.97 to 3.20 Å", "Ir": "8 Mg (4 at 2.68 and 4 at 2.70 Å) [cube]", "Ag": "10 Mg (4 at 2.82, 4 at 2.85 and 2 at 3.49 Å), 2 Ag at 3.20 Å and 2 Ir at 3.38 Å"}, "shortest_distances_of_other_pairs_Å": {"Ir–Ir": 3.2}, "lowest_mixture_of_other_formulas": [{"formula": "Mg3Ir", "space_group": "P6_3cm", "share_of_atoms": 0.667, "formation_energy_eV_per_atom": -0.35, "structure_is_from": "the Materials Project"}, {"formula": "MgAg", "space_group": "Pm-3m", "share_of_atoms": 0.333, "formation_energy_eV_per_atom": -0.211, "structure_is_from": "the Materials Project"}], "energy_above_that_mixture_meV_per_atom": 52}, "structure": {"cell": {"a": 10.549, "b": 3.195, "c": 6.767, "beta": 108.84}, "sites": [["Mg", "4i", 0.3493, 0, 0.6927], ["Mg", "4i", 0.3537, 0, 0.1594], ["Ir", "2a", 0, 0, 0], ["Ag", "2c", 0, 0, 0.5]], "relaxed_in": "r²SCAN", "before_relaxation": {"source": "a calculated one from the Alexandria database", "space_group": "C2/m", "cell": {"a": 10.525, "b": 3.207, "c": 6.929, "beta": 109.37}, "sites": [["Mg", "4i", 0.348, 0, 0.6927], ["Mg", "4i", 0.3532, 0, 0.1585], ["Ir", "2a", 0, 0, 0], ["Ag", "2c", 0, 0, 0.5]]}}, "notes_on_the_results": {"notes": ["No lower state came from starting with parallel or opposed spins."]}, "run_times": {"relaxation_and_ground_state": ["The learned potential PET-MAD, first guess at the structure, which DFT may not use (6 atoms): 12 s on 4 vCPUs (AMD EPYC).", "r²SCAN single point, 6 runs (6 atoms): from 9 s (108 k-points, spin-polarised) to 26 s (972 k-points) on 4 vCPUs (AMD EPYC), summing to 85 s.", "r²SCAN single point, 4 runs (12 atoms, 144 k-points, spin-polarised, light settings): 9 to 12 s each on 16 vCPUs (AMD EPYC), summing to 40 s.", "r²SCAN relaxation, 3 runs (6 atoms): from 6 s (392 k-points, 2 steps) to 11 s (392 k-points, 6 steps) on 16 vCPUs (AMD EPYC), summing to 27 s.", "r²SCAN single point with band energies (6 atoms, 432 k-points, bands at 577 k-points): 9 s on 16 vCPUs (AMD EPYC).", "r²SCAN single point with density of states (6 atoms, 225 k-points, 1,800-point k-mesh for the density of states): 11 s on 16 vCPUs (AMD EPYC).", "r²SCAN+SOC single point with density of states (6 atoms, 225 k-points, 1,800-point k-mesh for the density of states): 19 s on 16 vCPUs (AMD EPYC).", "Together these used 35 vCPU-minutes."]}}